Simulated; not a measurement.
{"formula": "KSrPS4", "space_group": "Pnma", "property": "surface energy and band edges", "of": {"face": "(1 0 0)", "termination": "K, with S at 0.70 Å beneath it as cut"}, "method": {"name": "r²SCAN+rVV10 on a slab, with HSE06 for the band edges that are marked so", "program": "dft", "known_error": "In our tests on ten faces, ionisation energies were on average 0.4 eV off in HSE06 and 0.8 in r²SCAN, and up to 1.1 and 1.7 too low (MgO), and seven faces' affinities 0.3 and 0.4 eV off on average, and up to 0.9 and 1.2; the surface energy is untested."}, "notes": ["The cut breaks 13.8 K–S (3.32 to 3.53 Å) bonds per nm², for the two new faces together.", "The slab is bare and stoichiometric. A learned potential (PET-OMat) chose its cut and starting positions, from which r²SCAN+rVV10 relaxed it, with its middle held. A reconstruction may have been missed.", "The remaining notes are on the crystal's structure and ground state.", "The gap in r²SCAN+rVV10 is typically 20 to 30% too narrow, by our tests."], "structure": {"cell": {"a": 16.677, "b": 6.62, "c": 6.549}, "sites": [["K", "4c", 0.2117, 0.25, 0.0235], ["Sr", "4c", 0.4768, 0.25, 0.21], ["P", "4c", 0.4014, 0.25, 0.7214], ["S", "4c", 0.0222, 0.25, 0.8435], ["S", "4c", 0.3305, 0.25, 0.4696], ["S", "8d", 0.1224, 0.5028, 0.3981]], "relaxed_in": "r²SCAN+rVV10", "starting_structure": "a measured one from the Crystallography Open Database", "slab": {"atoms": 56, "thickness_A": 33.4, "surface_cell": {"a": 6.55, "b": 6.62, "gamma": 90.0}}}, "values": {"surface_energy_J_per_m2": 0.24, "ionisation_energy_eV": 4.65, "electron_affinity_eV": 1.66, "ionisation_energy_hse06_eV": 5.05, "electron_affinity_hse06_eV": 1.32, "gap_at_face_eV": 2.99, "tensile_surface_stress_averaged_over_directions_N_per_m": 0.1, "outer_atoms_move_out_from_slab_middle_A": {"K": -0.27}}, "ground_state": {"method": "r²SCAN+rVV10", "program": "dft", "energy_above_hull_meV_per_atom": 0, "magnetic_order": "none"}, "run_times": {"this_property": ["The learned potential PET-OMat, first guess at the structure, which DFT may not use (28 atoms): 8 s on 4 vCPUs (AMD EPYC).", "The learned potential PET-OMat, screening and relaxations of candidate slabs, 3 runs (at most 128 atoms): from 75 s (1 face) to 8.1 min (14 faces) on 16 vCPUs, summing to 11 min.", "r²SCAN+rVV10 relaxation in a fixed cell, 6 runs (cell with vacuum): from 19 s (28 atoms, 9 k-points, 5 steps) to 53 s (84 atoms, 3 k-points, 4 steps) on 16 vCPUs (Intel Xeon), summing to 3.5 min.", "r²SCAN+rVV10 single point, 10 runs: from 11 s (28 atoms, 32 k-points) to 45 s (84 atoms, 8 k-points, cell with vacuum) on 16 vCPUs (Intel Xeon), summing to 4.0 min.", "r²SCAN+rVV10 single point, 2 runs (28 atoms): 18 s (4 k-points, cell with vacuum) and 18 s (20 k-points) on 4 vCPUs (Intel Xeon).", "r²SCAN+rVV10 single point with band energies, 3 runs (cell with vacuum): from 81 s (56 atoms, 16 k-points, bands at 16 k-points) to 2.1 min (84 atoms, 8 k-points, bands at 14 k-points) on 16 vCPUs (Intel Xeon), summing to 5.0 min.", "r²SCAN+rVV10 single point with band energies, 2 runs (28 atoms, bands at 1 k-point): 15 s (18 k-points) and 17 s (12 k-points) on 4 vCPUs (Intel Xeon).", "HSE06 single point with band energies (28 atoms, 18 k-points, bands at 4 k-points): 30 s on 32 vCPUs (Intel Xeon).", "HSE06 single point, 3 runs (cell with vacuum): from 27 s (28 atoms, 4 k-points) to 72 s (56 atoms, 2 k-points) on 16 vCPUs (Intel Xeon), summing to 2.5 min.", "Together these used 7.2 vCPU-hours.", "These runs were for 3 cuts of its faces together."]}}